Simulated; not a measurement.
{"formula": "LaGaPoO6", "space_group": "P-31c", "property": "relaxed structure and formation energy", "method": {"name": "r²SCAN", "program": "our DFT code", "known_error": "On oxides and halides in our tests, it missed measured formation enthalpies by 0.07 eV per atom and volumes by 1% on average."}, "notes": ["A learned potential took the relaxation's first steps, and DFT finished it. No distortion of lower symmetry was looked for, except any that an order of spins or orbitals brings, so the crystal may be unstable against one.", "The values with spin–orbit coupling rest on a further run, with no atom moved. All the others leave it out. In our tests on six compounds, our DFT code and VASP differed by 0.01 eV per atom on average in the coupling's effect on the formation energy.", "The hull is built from a list of measured and predicted phases of these elements, in the same method. Most of those were relaxed by a learned potential and then loosely by DFT, which in a few left the potential's cell as it was.", "Without spin–orbit coupling, which lowers free atoms of Tl, Pb, Bi and Po, the cohesive energy is too high.", "The density takes Po's mass number as 209.", "Our list of phases has no other structure of this formula, so none was compared.", "Nearly all the compounds of Po from which the hull is built are copies of like elements' compounds, so a missing competing phase is likelier than usual.", "Polonium has no stable isotope, so this crystal is radioactive."], "caution": "Some of these results are doubtful; see the notes after them.", "structure": {"cell": {"a": 5.277, "c": 10.53}, "sites": [["La", "2b", 0, 0, 0], ["Ga", "2c", "1/3", "2/3", 0.25], ["Po", "2d", "2/3", "1/3", 0.25], ["O", "12i", 0.0072, 0.3729, 0.1429]], "relaxed_in": "r²SCAN", "before_relaxation": {"source": "a guess, made by putting other elements into another crystal's structure, with its cell estimated from like compounds, by learned potentials and a fit to DFT's volumes", "space_group": "P-31c", "cell": {"a": 5.274, "c": 10.549}, "sites": [["La", "2b", 0, 0, 0], ["Ga", "2c", "1/3", "2/3", 0.25], ["Po", "2d", "2/3", "1/3", 0.25], ["O", "12i", 0.0101, 0.3756, 0.1427]]}}, "values": {"formation_energy_eV_per_atom": -1.982, "energy_above_hull_meV_per_atom": 32, "cohesive_energy_eV_per_atom": 4.87, "band_gap_eV": 2.39, "gap_is_direct": false, "least_direct_gap_eV": 2.5, "density_g_per_cm3": 6.72, "volume_Å3_per_atom": 14.11, "magnetic_order": "none", "formation_energy_with_spin_orbit_eV_per_atom": -1.903, "band_gap_with_spin_orbit_eV": 2.42, "least_direct_gap_with_spin_orbit_eV": 2.52, "dimensions_of_bonding": 3, "is_polar": false, "nearest_neighbours_Å": {"Ga–O": 1.99, "Po–O": 2.04, "La–O": 2.46}, "neighbours": {"La": "6 O at 2.46 Å [LaO₆ octahedron, angles 87 to 93°]", "Ga": "6 O at 1.99 Å [GaO₆ octahedron, angles 83 to 95°]", "Po": "6 O at 2.04 Å [PoO₆ octahedron, angles 81 to 95°]", "O": "1 Ga at 1.99 Å, 1 Po at 2.04 Å (Ga–O–Po 98°) and 1 La at 2.46 Å"}, "shortest_distances_of_other_pairs_Å": {"Ga–Po": 3.05}, "lowest_mixture_of_other_formulas": [{"formula": "LaGaO3", "space_group": "Pnma", "share_of_atoms": 0.556, "formation_energy_eV_per_atom": -2.966, "structure_is_from": "the Materials Project"}, {"formula": "PoO2", "space_group": "Pbca", "share_of_atoms": 0.333, "formation_energy_eV_per_atom": -1.09, "structure_is_by_analogy": true}, {"formula": "O2", "space_group": "C2/m", "share_of_atoms": 0.111, "formation_energy_eV_per_atom": -0.028, "structure_is_from": "the Materials Project"}], "energy_above_that_mixture_meV_per_atom": 32}, "notes_on_the_results": {"notes": ["Through its 6 O, La shares corners with 6 Ga and 6 Po. Through its 6 O, Ga shares edges with 3 Po, and corners with 6 La. Through its 6 O, Po shares edges with 3 Ga, and corners with 6 La.", "The formation energy is relative to double hcp La, α-Ga, simple cubic Po and O₂ molecules.", "The PoO₂ in the mixture lies 73 meV per atom below a measured form, which is in space group Fm-3m (COD 1534201).", "The relaxed crystal is itself among the listed phases, one built by analogy with a form of LaGaTeO₆.", "No moments survive from a start with parallel spins.", "The band gap is indirect, from a point near k = (0.14, 0.14, 0.25) to Γ. The least direct gap lies at Γ. Here k is in the reciprocal axes of the conventional cell.", "Spin–orbit coupling narrows the gap in r²SCAN little, if at all. In our tests on such compounds of Pb, Bi or Po, that gap was typically 20 to 30% narrower than HSE06's, which may itself be too wide."]}, "run_times": {"relaxation_and_ground_state": ["The learned potential PET-MAD, first guess at the structure, which DFT may not use (18 atoms): 12 s on 4 vCPUs (AMD EPYC).", "Our DFT code, r²SCAN single point, 3 runs (18 atoms): from 10 s (32 k-points) to 35 s (48 k-points, spin-polarised) on 4 vCPUs (Intel Xeon), summing to 66 s.", "Our DFT code, r²SCAN relaxation (18 atoms, 48 k-points, 8 steps): 68 s on 4 vCPUs (Intel Xeon).", "Our DFT code, r²SCAN single point with band energies, 2 runs (18 atoms, 48 k-points): 25 s (bands at 15 k-points) and 32 s (bands at 36 k-points) on 4 vCPUs (Intel Xeon).", "Our DFT code, r²SCAN+SOC single point with band energies (18 atoms, 32 k-points, bands at 9 k-points): 44 s on 16 vCPUs (Intel Xeon).", "Together these used 25 vCPU-minutes."]}}